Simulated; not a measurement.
{"material": "A free film of rutile (P4₂/mnm) TiO2 with (110) faces, 6 layers of cations thick, in a 2×1 cell, at its crystal's own lattice, bare, doped with 1 × (1 Al for Ti and 1 F for O) in the cell", "series": ["A free film of rutile (P4₂/mnm) TiO2 with (110) faces, 6 layers of cations thick, in a 2×1 cell, at its crystal's own lattice, bare, doped with 1 × (a dopant's neutral group) in the cell. What changes is the dopant.", "A free film of TiO2, 6 layers of cations thick, with 4 in each, at its crystal's own lattice, doped with 1 × (1 Al for Ti and 1 F for O) in the cell. What changes is the phase and its face."], "method": "Plane-wave PAW DFT in VASP 6.6.1, with static nuclei and a 600 eV cutoff, on a neutral periodic film of Ti23AlO47F with 14 Å of vacuum and a dipole correction. It was cut from the crystal's r²SCAN+rVV10 structure (indexed on a cell of 4.584, 4.584 and 2.951 Å at 90.0°, 90.0° and 90.0°), with a face of 5.901 × 6.483 Å at 90.0°. Energies are on a 2×1 k-mesh that is shifted off Γ. Levels are on a 2×2 one with Γ, which can miss a band's edge, and so are HSE06's energies, as differences from r²SCAN+rVV10's. One-shot HSE06 is HSE06's energy and levels on r²SCAN+rVV10's orbitals, without self-consistency. There is no vibrational energy, substrate or electrode. The cell has 24 cation sites, 4 in each layer, so the dopants aren't dilute. At each depth the learned potential PET-MAD, with an electrostatic term of ours, searched their sites and surroundings, from the undoped film's r²SCAN+rVV10 structure. The dopants stay in the named layers of cations, or for an anion beside them, and anything that only balances their charge may lie about a layer further. The middle is only 2 layers under a face's, so it isn't the bulk. It is both central layers, which dopants may share, so the sign of the vacuum's step there can depend on which the search took. r²SCAN+rVV10 relaxed the lowest few, with every atom free and steps from PET-MAD, and the other functionals' values are single points on the lowest that keeps the phase, or failing that the lowest. For the solution energy the undoped film takes up 1 cation of corundum and 1 HF and gives off 1 cation of rutile TiO2 and 0.5 H2O, with molecules as free ones at 0 K. By our own mark, a doped film keeps its phase if the bonds of the half of its cations that lie furthest from the dopants are, as vectors, within 0.16 Å of the undoped film's on average.", "known_errors": ["r²SCAN+rVV10's segregation energies, against 4 estimated from annealed surfaces (Y in ZrO2 and Al2O3, Ca in MgO and Mg in Al2O3): 143% off on average (our mark is 50%), and 3 are too large in size; 4 of 4 have the right sign. This missed our marks. Their trends across dopants, and the solution energies, are unchecked.", "The crystals' ionisation energies in HSE06, one-shot or self-consistent, against 9 from photoemission on oxides and GaN: 7% off on average (our mark is 10%), and 3 are too large in size; the changes between them are 71% off (mark 50%), and 24 of 27 go the right way. This missed our marks.", "A search with twice the effort, from another seed, found a lower form, by over 0.05 eV a cell, in 3 of 35 of the dopants' depths that keep their phase. The largest gain was 1.05 eV a cell, or 70% of their mean solution energy.", "In PBEsol, Quantum ESPRESSO's energies for each area differ from VASP's by 1.1% on average, in 82 of our bare films.", "On average over the 83 of our bare TiO2 films that had both, one-shot HSE06 differs from self-consistent HSE06 by 1.2% in the energy for each area, -0.04 eV (-0.4%) in the ionisation energy and +0.40 eV (+10.1%) in the gap.", "All these functionals put the anatase, brookite and α-PbO₂-type crystals under rutile, but calorimetry has the first two 27 and 7 meV per cation over it (Ranade et al., 2002), so comparisons of TiO2's phases are biased against rutile.", "A dopant's own empty level may be further off. One-shot gaps are wider than self-consistent ones by 10% in TiO2, 32% in CeO2, and within 5% of them in our other compounds that had both.", "A doped film often has several nearly tied forms, and which is lowest can change the vacuum's step by 1 eV, or as much as its whole size."], "thickness_at_the_crystal's_density_nm": 1.94, "segregation_energy_eV_per_Al": {"about": "The film's energy with the dopants there, over that with them in its middle.", "in the top layer": {"r²SCAN+rVV10": -0.151, "r²SCAN": -0.112, "PBEsol": -0.113, "LDA": -0.103, "one-shot HSE06": -0.088, "methods_agree_on_the_sign": "yes"}, "in the second layer": {"r²SCAN+rVV10": -0.232, "r²SCAN": -0.239, "PBEsol": -0.224, "LDA": -0.159, "one-shot HSE06": -0.205, "methods_agree_on_the_sign": "yes"}}, "about_the_edges": "Against the vacuum beside each face. The film's own edges are its last filled and first empty levels, wherever in the film they lie.", "the_undoped_film's_own_edges_eV": {"r²SCAN+rVV10": {"top": {"ionisation_energy": 7.62, "electron_affinity": 5.25}, "bottom": {"ionisation_energy": 7.62, "electron_affinity": 5.26}, "gap": 2.36}, "one-shot HSE06": {"top": {"ionisation_energy": 8.31, "electron_affinity": 4.34}, "bottom": {"ionisation_energy": 8.31, "electron_affinity": 4.35}, "gap": 3.97}}, "about_the_sites": "Coordinations are Hoppe's effective ones, with their weighted bond lengths, and charges are Bader's.", "with_the_dopants": {"in the top layer": {"search": "PET-MAD relaxed 573 starts, of which 0 left the phase, and r²SCAN+rVV10 relaxed 3. Of PET-MAD's starts, 1 came from the forms that like dopants or hosts take. The others ended +0.01 and +0.02 eV from this one.", "r²SCAN+rVV10_change_in_the_bonds_far_from_them_A": 0.01, "that_change_in_each_layer_from_the_top_A": [0.14, 0.08, 0.04, 0.02, 0.01, 0.0], "solution_energy_eV_per_Al": {"r²SCAN+rVV10": -0.599, "r²SCAN": -0.549, "PBEsol": -0.402, "LDA": -0.528, "one-shot HSE06": -0.392, "methods_agree_on_the_sign": "yes"}, "change_from_the_undoped_film_in_the_top's_vacuum_over_the_bottom's_eV": {"r²SCAN+rVV10": -0.08, "r²SCAN": -0.08, "PBEsol": -0.07, "LDA": -0.07}, "the_film's_own_edges_eV": {"r²SCAN+rVV10": {"top": {"ionisation_energy": 7.5, "electron_affinity": 5.2}, "bottom": {"ionisation_energy": 7.58, "electron_affinity": 5.28}, "gap": 2.29}, "one-shot HSE06": {"top": {"ionisation_energy": 8.19, "electron_affinity": 4.29}, "bottom": {"ionisation_energy": 8.27, "electron_affinity": 4.37}, "gap": 3.9}}, "r²SCAN+rVV10_sites": [{"what": "Al", "depth_under_the_top_layer_A": 0.17, "coordination": 4.9, "bond_A": 1.886, "bader_charge_e": 2.51}, {"what": "F", "depth_under_the_top_layer_A": -1.37, "distances_to_those_before_A": [3.58], "as": "1 F on 2 cations at 1.97 Å, -0.71 e"}]}, "in the second layer": {"search": "PET-MAD relaxed 573 starts, of which 0 left the phase, and r²SCAN+rVV10 relaxed 3. Of PET-MAD's starts, 1 came from the forms that like dopants or hosts take. The others ended +0.15 and +0.25 eV from this one.", "r²SCAN+rVV10_change_in_the_bonds_far_from_them_A": 0.02, "that_change_in_each_layer_from_the_top_A": [0.06, 0.13, 0.07, 0.04, 0.02, 0.01], "solution_energy_eV_per_Al": {"r²SCAN+rVV10": -0.681, "r²SCAN": -0.676, "PBEsol": -0.512, "LDA": -0.585, "one-shot HSE06": -0.51, "methods_agree_on_the_sign": "yes"}, "change_from_the_undoped_film_in_the_top's_vacuum_over_the_bottom's_eV": {"r²SCAN+rVV10": -0.09, "r²SCAN": -0.09, "PBEsol": -0.06, "LDA": -0.05}, "the_film's_own_edges_eV": {"r²SCAN+rVV10": {"top": {"ionisation_energy": 7.47, "electron_affinity": 5.2}, "bottom": {"ionisation_energy": 7.57, "electron_affinity": 5.29}, "gap": 2.27}, "one-shot HSE06": {"top": {"ionisation_energy": 8.16, "electron_affinity": 4.28}, "bottom": {"ionisation_energy": 8.26, "electron_affinity": 4.38}, "gap": 3.88}}, "r²SCAN+rVV10_sites": [{"what": "Al", "depth_under_the_top_layer_A": 3.34, "coordination": 5.9, "bond_A": 1.921, "bader_charge_e": 2.53}, {"what": "F", "depth_under_the_top_layer_A": 1.26, "distances_to_those_before_A": [4.12], "as": "1 F on 3 cations at 2.14 Å, -0.79 e"}]}, "in the middle": {"search": "PET-MAD relaxed 573 starts, of which 0 left the phase, and r²SCAN+rVV10 relaxed 3. Of PET-MAD's starts, 1 came from the forms that like dopants or hosts take. The others ended +0.24 and +0.26 eV from this one.", "r²SCAN+rVV10_change_in_the_bonds_far_from_them_A": 0.01, "that_change_in_each_layer_from_the_top_A": [0.01, 0.02, 0.16, 0.06, 0.02, 0.01], "solution_energy_eV_per_Al": {"r²SCAN+rVV10": -0.448, "r²SCAN": -0.437, "PBEsol": -0.289, "LDA": -0.425, "one-shot HSE06": -0.305, "methods_agree_on_the_sign": "yes"}, "change_from_the_undoped_film_in_the_top's_vacuum_over_the_bottom's_eV": {"r²SCAN+rVV10": -0.2, "r²SCAN": -0.2, "PBEsol": -0.2, "LDA": -0.2}, "the_film's_own_edges_eV": {"r²SCAN+rVV10": {"top": {"ionisation_energy": 7.49, "electron_affinity": 5.32}, "bottom": {"ionisation_energy": 7.7, "electron_affinity": 5.52}, "gap": 2.17}, "one-shot HSE06": {"top": {"ionisation_energy": 8.18, "electron_affinity": 4.39}, "bottom": {"ionisation_energy": 8.39, "electron_affinity": 4.6}, "gap": 3.78}}, "r²SCAN+rVV10_sites": [{"what": "Al", "depth_under_the_top_layer_A": 6.61, "coordination": 5.9, "bond_A": 1.897, "bader_charge_e": 2.53}, {"what": "F", "depth_under_the_top_layer_A": 6.5, "distances_to_those_before_A": [1.89], "as": "1 F on 3 cations at 2.10 Å, -0.84 e"}]}}, "r²SCAN+rVV10_structure_with_the_dopants_in_the_second_layer": {"cell_A": [[5.901, 0.0, 0.0], [0.0, 6.483, 0.0], [0.0, 0.0, 33.0]], "fractional_positions": {"O": "0.5031 0.9961 0.7877; 0.0043 0.9961 0.7844; 0.7543 0.6870 0.7489; 0.7543 0.3052 0.7489; 0.2534 0.6872 0.7481; 0.2534 0.3050 0.7481; 0.5047 0.9961 0.7100; 0.9949 0.4964 0.6841; 0.5138 0.4962 0.6840; 0.2536 0.8001 0.6480; 0.2534 0.1924 0.6479; 0.7555 0.7992 0.6477; 0.7556 0.1936 0.6477; 0.5103 0.4963 0.6079; 0.9983 0.4962 0.6078; 0.0031 0.9959 0.5869; 0.5038 0.9957 0.5865; 0.2536 0.2994 0.5483; 0.2534 0.6920 0.5483; 0.7541 0.2989 0.5477; 0.7539 0.6924 0.5477; 0.0039 0.9957 0.5100; 0.5029 0.9957 0.5099; 0.5035 0.4956 0.4878; 0.0042 0.4956 0.4877; 0.7530 0.8013 0.4494; 0.7530 0.1897 0.4493; 0.2540 0.8014 0.4493; 0.2539 0.1897 0.4493; 0.0032 0.4956 0.4105; 0.5035 0.4955 0.4105; 0.5033 0.9957 0.3894; 0.0031 0.9958 0.3893; 0.2533 0.2973 0.3500; 0.2533 0.6941 0.3499; 0.7532 0.2973 0.3499; 0.7532 0.6941 0.3499; 0.0033 0.9957 0.3120; 0.5032 0.9957 0.3120; 0.0033 0.4956 0.2896; 0.5033 0.4956 0.2896; 0.7534 0.8074 0.2475; 0.2532 0.8074 0.2475; 0.7534 0.1838 0.2475; 0.2532 0.1838 0.2475; 0.5033 0.4956 0.2123; 0.0033 0.4956 0.2123", "Ti": "0.7461 0.9961 0.7546; 0.2613 0.9961 0.7543; 0.0032 0.4962 0.7374; 0.5047 0.4961 0.7372; 0.4997 0.9958 0.6540; 0.9913 0.9969 0.6443; 0.2541 0.4963 0.6395; 0.2594 0.9946 0.5503; 0.7474 0.9946 0.5498; 0.5051 0.4949 0.5455; 0.0033 0.4950 0.5454; 0.0031 0.9955 0.4538; 0.5029 0.9954 0.4521; 0.7523 0.4954 0.4467; 0.2523 0.4954 0.4466; 0.2523 0.9966 0.3544; 0.7539 0.9966 0.3544; 0.0034 0.4964 0.3449; 0.5034 0.4964 0.3448; 0.5033 0.9956 0.2578; 0.0033 0.9956 0.2577; 0.7533 0.4956 0.2444; 0.2533 0.4956 0.2444", "F": "0.0032 0.9961 0.7077", "Al": "0.7545 0.4967 0.6446"}}, "run_times": ["a crystal's r²SCAN+rVV10 relaxation in VASP, with steps from PET-MAD, 3 runs (6 to 10 atoms): 218 to 385 s each on 8 vCPUs (AMD EPYC, Intel Xeon).", "a search of the faces with the learned potential PET-MAD, 4 runs (36 to 72 atoms): 146 to 462 s each on 16 vCPUs (AMD EPYC).", "a film's r²SCAN+rVV10 relaxation in VASP, with steps from PET-MAD, 18 runs (36 to 72 atoms): 863 to 2,266 s each on 16 vCPUs (AMD EPYC, Intel Xeon).", "a crystal's r²SCAN+rVV10 relaxation in VASP, with steps from PET-MAD, 2 runs (12 to 24 atoms): 394 to 976 s each on 16 vCPUs (AMD EPYC, Intel Xeon).", "a search of the dopants' sites with the learned potential PET-MAD, 12 runs (72 atoms): 125 to 236 s each on 32 vCPUs (AMD EPYC, Intel Xeon).", "a search of the dopants' sites with the learned potential PET-MAD, 3 runs (72 atoms): 18 to 28 s each on 8 vCPUs (AMD EPYC, Intel Xeon).", "a film's single points in VASP, in r²SCAN+rVV10, r²SCAN, PBEsol and the LDA, with Bader's charges by critic2, 4 runs (72 atoms): 1,997 to 3,639 s each on 16 vCPUs (AMD EPYC, Intel Xeon).", "a film's one-shot HSE06 single point in VASP, after one in r²SCAN+rVV10, 4 runs (72 atoms): 2,162 to 2,904 s each on 16 vCPUs (AMD EPYC).", "a crystal's single points in VASP, in r²SCAN+rVV10, r²SCAN, PBEsol and the LDA, with Bader's charges by critic2, 3 runs (6 to 12 atoms): 165 to 283 s each on 8 vCPUs (AMD EPYC).", "a crystal's one-shot HSE06 single point in VASP, after one in r²SCAN+rVV10, 3 runs (6 to 12 atoms): 153 to 351 s each on 8 vCPUs (AMD EPYC).", "a molecule's r²SCAN+rVV10 relaxation in VASP, and its single points in the other functionals, 2 runs (2 to 3 atoms): 457 to 496 s each on 16 vCPUs (AMD EPYC)."]}